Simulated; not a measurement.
{"formula": "CdC2O4·3H2O", "space_group": "P-1", "property": "relaxed structure and formation energy", "method": {"name": "r²SCAN+rVV10", "program": "dft", "known_error": "On molecular and organic crystals with hydrogen in our tests, none with a Hubbard U, it put 14 formation energies 0.1 eV per atom below their measured enthalpies, and made volumes 5% too small, on average. Its competing phases and elements may have used any of our builds. Put on one zero, their energies agreed within 0.13 meV per atom in nine of ten, but about one magnetic run in fifty ended in another state."}, "notes": ["The hull is built from a list of measured and predicted phases of these elements, in the same method. Most of those were relaxed by a learned potential and then loosely by DFT, which in a few left the potential's cell as it was.", "The formation energy leaves out zero-point energy, which matters with so much hydrogen.", "A label such as H1 counts that element's sites, in the structure's order.", "The formation energy is relative to hcp Cd, H₂ molecules, graphite and O₂ molecules.", "The gap in r²SCAN+rVV10 is typically 20 to 30% too narrow, by our tests."], "structure": {"cell": {"a": 5.98, "b": 6.501, "c": 8.352, "alpha": 74.53, "beta": 73.57, "gamma": 80.72}, "sites": [["Cd", "2i", 0.0497, 0.2978, 0.2049], ["H", "2i", 0.0379, 0.8887, 0.1445], ["H", "2i", 0.2405, 1.0093, 0.5678], ["H", "2i", 0.2815, 0.9023, 0.1683], ["H", "2i", 0.3969, 0.8386, 0.6808], ["H", "2i", 0.388, 0.7619, 0.4148], ["H", "2i", 0.3986, 0.3041, 0.722], ["C", "2i", 0.0592, 0.3961, 0.5486], ["C", "2i", 0.4325, 0.584, 0.9414], ["O", "2i", 0.0875, 0.3937, 0.6928], ["O", "2i", 0.1183, 0.2423, 0.4771], ["O", "2i", 0.1581, -0.0133, 0.1135], ["O", "2i", 0.2215, 0.5566, 0.9622], ["O", "2i", 0.2868, 0.8551, 0.6087], ["O", "2i", 0.4318, 0.7231, 0.3034], ["O", "2i", 0.459, 0.2673, 0.1641]], "relaxed_in": "r²SCAN+rVV10", "before_relaxation": {"source": "a measured one from the Crystallography Open Database", "space_group": "P-1", "cell": {"a": 5.998, "b": 6.592, "c": 8.459, "alpha": 74.67, "beta": 74.28, "gamma": 81.17}, "sites": [["Cd", "2i", 0.0492, 0.3085, 0.2058], ["H", "2i", 0.066, 0.909, 0.136], ["H", "2i", 0.258, 0.987, 0.58], ["H", "2i", 0.269, 0.943, 0.148], ["H", "2i", 0.358, 0.847, 0.678], ["H", "2i", 0.406, 0.783, 0.384], ["H", "2i", 0.424, 0.283, 0.711], ["C", "2i", 0.0598, 0.3967, 0.5474], ["C", "2i", 0.4328, 0.5816, 0.9402], ["O", "2i", 0.0848, 0.393, 0.6919], ["O", "2i", 0.1202, 0.2486, 0.4752], ["O", "2i", 0.1533, 0.0012, 0.1158], ["O", "2i", 0.2211, 0.5566, 0.9637], ["O", "2i", 0.2773, 0.8563, 0.6124], ["O", "2i", 0.4358, 0.7368, 0.299], ["O", "2i", 0.4563, 0.2754, 0.166]]}}, "values": {"formation_energy_eV_per_atom": -1.176, "energy_above_hull_meV_per_atom": 37, "cohesive_energy_eV_per_atom": 4.35, "band_gap_eV": 4.05, "gap_is_direct": false, "least_direct_gap_eV": 4.07, "density_g_per_cm3": 2.83, "volume_Å3_per_atom": 9.34, "magnetic_order": "none", "dimensions_of_bonding": 2, "is_polar": false, "nearest_neighbours_Å": {"H–O": 0.97, "C–O": 1.25, "Cd–O": 2.28}, "neighbours": {"Cd": "7 O at 2.28 to 2.36 Å", "H1": "1 O at 0.97 Å, facing 1 O at 2.08 Å (O–H···O 145°)", "H2, H3 and H4": "1 O at 0.99 Å, facing 1 O at 1.66 to 1.72 Å (O–H···O 161 to 165°)", "H5 and H6": "1 O at 0.97 to 0.98 Å, facing 1 O at 1.79 to 1.92 Å (O–H···O 161 to 174°)", "C1 and C2": "2 O at 1.25 to 1.26 Å (125 to 126° apart) and 1 C at 1.55 to 1.56 Å", "O1, O2 and O7": "1 C at 1.25 to 1.26 Å and 1 Cd at 2.33 to 2.36 Å (C–O–Cd 117°)", "O3 and O5": "2 H at 0.97 to 0.99 Å (104 to 109° apart) and 1 Cd at 2.28 to 2.35 Å", "O4": "1 C at 1.26 Å and 2 Cd at 2.36 Å", "O6": "2 H at 0.97 and 0.98 Å (104° apart)"}, "shortest_distances_of_other_pairs_Å": {"Cd–Cd": 3.85}, "lowest_mixture_of_other_formulas": [{"formula": "H2O", "space_group": "R-3", "share_of_atoms": 0.562, "formation_energy_eV_per_atom": -1.067, "structure_is_from": "the Materials Project"}, {"formula": "CdCO3", "space_group": "R-3c", "share_of_atoms": 0.312, "formation_energy_eV_per_atom": -1.547, "structure_is_from": "the Materials Project"}, {"formula": "CO2", "space_group": "Pa-3", "share_of_atoms": 0.094, "formation_energy_eV_per_atom": -1.384, "structure_is_from": "the Materials Project"}, {"formula": "C", "share_of_atoms": 0.031}], "energy_above_that_mixture_meV_per_atom": 37}, "measured": ["Measured at 100 K: a = 5.998 Å, b = 6.592 Å, c = 8.459 Å, α = 74.67°, β = 74.28° and γ = 81.17° (Das et al., Dalton Transactions, 2009; COD 7000625). The relaxed volume is 3.4% smaller. In the measured cell, the relaxed fractional coordinates put every atom but H within 0.11 Å of its measured place, and every H within 0.29 Å. A measured place of H is often rough, above all where it was found with X-rays, which hardly see H and put it too near the atom that it is bonded to.", "Measured: volume 9.67 Å³/atom (100 K, diffraction)."], "notes_on_the_results": {"notes": ["DFT reaches this structure both by itself and after a learned potential has taken the relaxation's first steps. No distortion of lower symmetry was looked for, except any that an order of spins or orbitals brings, so the crystal may be unstable against one.", "Through its 7 O, Cd shares an edge with 1 Cd. That count leaves out C.", "The strongest bonds, judged by their lengths, form layers and separate H₂O groups, and the shortest contact between those is H–O at 1.66 Å. That joins two of one kind of part, and not parts of different kinds. Between atoms other than H it is O–O at 2.63 Å.", "No other structure of this formula was found to lie lower.", "The relaxed crystal is itself among the listed phases, and the Materials Project or the COD lists a sample in its space group.", "No moments survive from a start with parallel spins.", "The band gap is indirect, from a point near k = (−0.15, 0.21, 0.4) to a point near k = (0.11, 0.43, 0.25). The least direct gap lies at the zone-boundary point k = (0, 0.5, 0). Here k is in the reciprocal axes of the conventional cell."]}, "run_times": {"relaxation_and_ground_state": ["The learned potential PET-MAD, first guess at the structure, which DFT may not use (32 atoms): 16 s on 4 vCPUs (Intel Xeon).", "r²SCAN+rVV10 single point, 2 runs (32 atoms, 40 k-points, spin-polarised): 9 to 14 s each on 16 vCPUs (AMD EPYC).", "r²SCAN+rVV10 relaxation, 4 runs (32 atoms): from 11 s (24 k-points, 8 steps) to 32 s (40 k-points, 10 steps) on 16 vCPUs (AMD EPYC), summing to 72 s.", "r²SCAN+rVV10 single point with band energies, 3 runs (32 atoms, 40 k-points): from 8 s (bands at 15 k-points) to 16 s (bands at 145 k-points) on 16 vCPUs (AMD EPYC), summing to 35 s.", "Together these used 36 vCPU-minutes."]}}